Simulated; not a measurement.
{"formula": "TaIr2Cu", "space_group": "I4/mmm", "property": "orbital make-up of the electronic states", "method": {"name": "r²SCAN, with Löwdin's projections of the states", "program": "our DFT code", "known_error": "In our tests on 61 crystals, our DFT code and VASP agreed within 0.05 eV on a centre and 1 point on a share nine times in ten, but another choice of orbitals often changes a share by 10 to 60% of itself, and typically moves a centre by 0.1 eV, or by 0.3 for an early metal's d and 0.7 for a metal's p."}, "notes": ["Our DFT code projects the states on free atoms' orbitals, made orthogonal by Löwdin's method, and our own script averages over energy, so counts and shares are approximate.", "A shell's centre is the mean energy of the middle 80% of its filled states, over all its element's atoms, and its marks are the means around their 10% and 90% points. Its count includes its share of the bonds, so a formally empty shell has one too.", "Energies are from the Fermi level, and states are counted down to −12 eV, or −17 for Ta 5d. A shell may have gaps between its marks, so its centre is a mean and needn't be a level. Weight in a distant band can pull a mark far out, and the centre too.", "Densities of states are of both spins, and are converged to about 5%, except beside narrow peaks and in dips. Those at the Fermi level are averaged over about 0.1 eV, so beside a steep edge they take in its tail.", "The rest of the states lies in shells that aren't named, such as most elements' outer s, or in no orbital, as between the atoms. Most metals' empty p shells aren't projected on, so their neighbours' counts and shares take in part of that weight.", "These states are calculated without spin–orbit coupling, which would split Ir 5d and Ta 5d."], "structure": {"cell": {"a": 4.009, "c": 7.19}, "sites": [["Ta", "2a", 0, 0, 0], ["Ir", "4d", 0, 0.5, 0.25], ["Cu", "2b", 0, 0, 0.5]], "relaxed_in": "r²SCAN", "starting_structure": "a calculated one from the Alexandria database"}, "values": {"filled_shells": {"Ta 5d": {"electrons_per_atom": 3.9, "centre_eV": -3.38, "lower_mark_eV": -5.9, "upper_mark_eV": -0.8}, "Ir 5d": {"electrons_per_atom": 8.0, "centre_eV": -3.06, "lower_mark_eV": -5.5, "upper_mark_eV": -0.8}, "Cu 3d": {"electrons_per_atom": 9.7, "centre_eV": -2.87, "lower_mark_eV": -4.6, "upper_mark_eV": -1.4}}, "states_at_the_fermi_level_per_eV_per_atom": 0.47, "mean_states_per_eV_per_atom_in_ranges_from_the_fermi_level": {"−1.5 to 0 eV": 1.07, "−0.3 to 0 eV": 0.62, "0 to 0.3 eV": 0.37, "0 to 1.5 eV": 0.31}, "shares_at_the_fermi_level_percent": {"Ir 5d": 54, "Ta 5d": 18, "Cu 3d": 9, "the rest": 19}, "states_at_the_fermi_level_per_eV_per_atom_of_its_element": {"Ta 5d": 0.35, "Ir 5d": 0.51, "Cu 3d": 0.17}}, "ground_state": {"method": "r²SCAN", "program": "our DFT code", "energy_above_hull_meV_per_atom": 44, "magnetic_order": "none"}, "notes_on_the_results": {"notes": ["Within 1.5 eV of the Fermi level the density of states, per eV and atom and averaged over about 0.1 eV, is highest (1.46) at −1.20 eV. Within 1.5 eV of the Fermi level it is lowest (0.18) at +1.45 eV."]}, "run_times": {"this_property": ["Our DFT code, r²SCAN single point with density of states (4 atoms, 10×10×10 k-mesh, 19×19×19 k-mesh for the density of states): 28 s on 4 vCPUs (AMD EPYC)."]}}